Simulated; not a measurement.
{"formula": "ZrMnZn11", "space_group": "C2/m", "property": "magnetic ground state among collinear orders", "method": {"name": "r²SCAN", "program": "dft", "known_error": "On metals of V to Ni other than oxides and halides in our tests, it told rightly whether a magnet has a net moment or is an antiferromagnet in 82 of 96, made strong magnets' net moments 14% too large on average, and gave moments to 13 of 22 that have no magnetic order. Its competing phases and elements may have used any of our builds. Put on one zero, their energies agreed within 0.13 meV per atom in nine of ten, but about one magnetic run in fifty ended in another state."}, "notes": ["The moments are spins alone, and a site's is that within a sphere whose radius is about 0.4 of its atom's shortest bond.", "Plain r²SCAN's moments in the antiferromagnetic metals that we tested were about right where the measured ones are large, but 1 to 2 μB too high where those are about 2 μB or less. Plain r²SCAN also gives moments, small or large, to many metals that have no magnetic order."], "caution": "Some of these results are doubtful; see the notes after them.", "values": {"magnetic_order": "antiferromagnetic", "kind_of_order_is_decided_in_this_method": true, "net_moment_μB_per_formula_unit": 0.0, "site_moments_μB": {"Mn": [3.53, -3.53]}, "list_of_orders": [{"order": "the ground state's order (spins opposed in none of the Mn–Mn pairs at 5.16 Å, all at 6.59 Å and all at 6.61 Å)", "energy_meV_per_magnetic_atom": -33}, {"order": "spins opposed in all of the Mn–Mn pairs at 5.16 Å, half at 6.59 Å and none at 6.61 Å", "energy_meV_per_magnetic_atom": -7.6}, {"order": "parallel spins", "energy_meV_per_magnetic_atom": 0}, {"order": "spins opposed in all of the Mn–Mn pairs at 5.16 Å, half at 6.59 Å and all at 6.61 Å", "energy_meV_per_magnetic_atom": 17.1}]}, "structure": {"cell": {"a": 5.15, "b": 12.174, "c": 6.587, "beta": 112.35}, "sites": [["Zr", "2a", 0, 0, 0], ["Mn", "2c", 0, 0, 0.5], ["Zn", "2d", 0, 0.5, 0.5], ["Zn", "4e", 0.25, 0.25, 0], ["Zn", "8j", 0.1067, 0.3932, 0.2127], ["Zn", "8j", 0.1674, 0.1744, 0.3506]], "relaxed_in": "r²SCAN", "starting_structure": "a calculated one from the Alexandria database"}, "ground_state": {"method": "r²SCAN", "program": "dft", "energy_above_hull_meV_per_atom": 23}, "notes_on_the_results": {"notes": ["By their coarse meshes of k-points, the list's energies can be several meV off.", "Spins are parallel out to 5.15 Å, and opposed in all of the Mn–Mn pairs at 6.59 Å and in all at 6.61 Å.", "This is the lowest state found from six collinear starts. The list's distances and energies, per Mn, are from rougher runs with fewer k-points, on the structure relaxed from parallel spins. With the two compared states relaxed and with the full k-points, this state lies 27 meV per Mn below parallel spins. The list leaves out further states, from +25 up."]}}